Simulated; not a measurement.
{"formula": "Zr2Ti2GaC3", "space_group": "P6_3/mmc", "property": "Bader charges", "method": {"name": "r²SCAN, with Bader's analysis of the density", "program": "our DFT code", "known_error": "In our tests on over 100 crystals, our DFT code's and VASP's mean charges of an element differed by 0.01 e in the median, and by about 0.3 e at most, in perchlorates, where our DFT code's match a calculation with all the electrons."}, "notes": ["Sites are numbered by element in the order of the structure's list, and are given only where an element's atoms differ by 0.05 e or more.", "A Bader charge is not an oxidation state: in a salt it's usually smaller, and in an alloy it also counts how the atoms share the space.", "Our own script averages the atoms' charges, and gives any maximum of the density on a bond between two like atoms of a non-metal or metalloid to those atoms.", "Electrons between the atoms, as in an electride, count as an atom's unless the density has a maximum there."], "values": {"mean_charges_e": {"Zr": 1.92, "Ti": 1.58, "Ga": -0.94, "C": -2.02}, "charges_of_unlike_sites_e": {"C1": -2.06, "C2": -2.01}, "mean_basin_volumes_Å3": {"Zr": 11.4, "Ti": 9.9, "Ga": 23.6, "C": 14.1}}, "structure": {"cell": {"a": 3.23, "c": 23.997}, "sites": [["Zr", "4f", "1/3", "2/3", 0.0557], ["Ti", "4e", 0, 0, 0.1609], ["Ga", "2c", "1/3", "2/3", 0.25], ["C", "2a", 0, 0, 0], ["C", "4f", "1/3", "2/3", 0.6186]], "relaxed_in": "r²SCAN", "starting_structure": "a calculated one, made by putting other elements into a structure from the Materials Project or the Crystallography Open Database and relaxing it with the learned potential PET-OMat"}, "ground_state": {"method": "r²SCAN", "program": "our DFT code", "energy_above_hull_meV_per_atom": 42, "magnetic_order": "none"}, "run_times": {"this_property": ["Our DFT code, r²SCAN single point with Bader charges (16 atoms, 675 k-points): 16 s on 16 vCPUs (Intel Xeon)."]}}